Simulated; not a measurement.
{"formula": "SrCa2SnO", "space_group": "P4/mmm", "property": "relaxed structure and formation energy", "method": {"name": "r²SCAN", "program": "dft", "known_error": "On compounds other than oxides and halides in our tests, it missed measured formation enthalpies by 0.06 eV per atom and volumes by 1.6% on average. Its competing phases and elements may have used any of our builds. Put on one zero, their energies agreed within 0.13 meV per atom in nine of ten, but about one magnetic run in fifty ended in another state."}, "notes": ["A learned potential took the relaxation's first steps, and DFT finished it. No distortion of lower symmetry was looked for, except any that an order of spins or orbitals brings, so the crystal may be unstable against one.", "The values with spin–orbit coupling rest on a further run, with no atom moved. All the others leave it out.", "The hull is built from a list of measured and predicted phases of these elements, in the same method. Most of those were relaxed by a learned potential and then loosely by DFT, which in a few left the potential's cell as it was.", "The formation energy is relative to fcc Sr (ferromagnetic in r²SCAN, unlike the real metal; the moments lower that metal by about 8 meV per Sr atom), fcc Ca, grey Sn and O₂ molecules.", "Our list of phases has no other structure of this formula, so none was compared."], "caution": "Some of these results are doubtful; see the notes after them.", "structure": {"cell": {"a": 4.885, "c": 5.039}, "sites": [["Sr", "1a", 0, 0, 0], ["Ca", "2e", 0, 0.5, 0.5], ["Sn", "1c", 0.5, 0.5, 0], ["O", "1b", 0, 0, 0.5]], "relaxed_in": "r²SCAN", "before_relaxation": {"source": "a calculated one, made by putting other elements into a structure from the Materials Project or the Crystallography Open Database and relaxing it with the learned potential PET-OMat", "space_group": "P4/mmm", "cell": {"a": 4.924, "c": 5.089}, "sites": [["Sr", "1a", 0, 0, 0], ["Ca", "2e", 0, 0.5, 0.5], ["Sn", "1c", 0.5, 0.5, 0], ["O", "1b", 0, 0, 0.5]]}}, "values": {"formation_energy_eV_per_atom": -1.744, "energy_above_hull_meV_per_atom": 29, "cohesive_energy_eV_per_atom": 4.16, "band_gap_eV": 0.0, "states_at_fermi_level_per_eV_per_atom": 0.005, "unenhanced_sommerfeld_coefficient_mJ_per_K2_per_mol_of_atoms": 0.012, "density_g_per_cm3": 4.18, "volume_Å3_per_atom": 24.05, "magnetic_order": "none", "formation_energy_with_spin_orbit_eV_per_atom": -1.745, "band_gap_with_spin_orbit_eV": 0.0, "states_at_fermi_level_with_spin_orbit_per_eV_per_atom": 0.005, "dimensions_of_bonding": 3, "is_polar": false, "nearest_neighbours_Å": {"Ca–O": 2.44, "Sr–O": 2.52, "Sr–Sn": 3.45}, "neighbours": {"Sr": "2 O at 2.52 Å (180° apart) and 4 Sn at 3.45 Å", "Ca": "2 O at 2.44 Å (180° apart), 4 Ca at 3.45 Å, 4 Sr at 3.51 Å and 4 Sn at 3.51 Å", "Sn": "4 Sr at 3.45 Å and 8 Ca at 3.51 Å [cuboctahedron]", "O": "4 Ca at 2.44 Å and 2 Sr at 2.52 Å [OCa₄Sr₂ octahedron]"}, "lowest_mixture_of_other_formulas": [{"formula": "Ca3SnO", "space_group": "Pm-3m", "share_of_atoms": 0.5, "formation_energy_eV_per_atom": -1.807, "structure_is_from": "the Materials Project"}, {"formula": "Sr2Sn", "space_group": "Pnma", "share_of_atoms": 0.3, "formation_energy_eV_per_atom": -0.753, "structure_is_from": "the Materials Project"}, {"formula": "CaO", "space_group": "Fm-3m", "share_of_atoms": 0.2, "formation_energy_eV_per_atom": -3.219, "structure_is_from": "the Materials Project"}], "energy_above_that_mixture_meV_per_atom": 29}, "notes_on_the_results": {"notes": ["The states at the Fermi level are averaged over about 0.1 eV. The mesh of k-points doesn't resolve so few, so they and the Sommerfeld coefficient are only rough.", "No moments survive from a start with parallel spins.", "It has no gap, as the valence and conduction bands overlap, by at least 0.06 eV.", "With spin–orbit coupling any gap is at most 0.04 eV.", "Its bands, in r²SCAN, touch or overlap only slightly, and that functional can close a real gap."]}, "run_times": {"relaxation_and_ground_state": ["r²SCAN single point, 4 runs (5 atoms): from 5 s (250 k-points, light settings) to 29 s (5×5×5 k-mesh, spin-polarised) on 4 vCPUs, summing to 47 s.", "r²SCAN relaxation (5 atoms, 320 k-points, 4 steps): 8 s on 4 vCPUs (AMD EPYC 9R45).", "r²SCAN single point with band energies, 4 runs (5 atoms, 360 k-points): from 9 s (bands at 16 k-points) to 36 s (bands at 558 k-points) on 4 vCPUs (Intel Xeon), summing to 66 s.", "r²SCAN single point with density of states (5 atoms, 216 k-points, 1,728-point k-mesh for the density of states): 8 s on 4 vCPUs (AMD EPYC).", "r²SCAN+SOC single point with density of states (5 atoms, 216 k-points, 1,728-point k-mesh for the density of states): 54 s on 4 vCPUs (AMD EPYC).", "r²SCAN+SOC single point with band energies (5 atoms, 216 k-points, bands at 14 k-points): 12 s on 4 vCPUs (Intel Xeon 6975P-C).", "Together these used 13 vCPU-minutes."]}}